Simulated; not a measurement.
{"formula": "BaHo2CuO5", "space_group": "Pnma", "property": "band gap and magnetic moments under pressure", "method": {"name": "r²SCAN, from cells of slightly less and more volume with the shape and atoms relaxed, at 0 K", "program": "our DFT code", "known_error": "In our tests of r²SCAN on nine mostly stiff crystals without moments, the gap's dE/d ln V was on average 1.0 eV from the measured one and its dE/dP 7 meV per GPa, though a soft crystal's error per GPa can be many times that, and those tests say nothing of a magnet's slopes; none of those tests used our PAW files with 4f in the core."}, "notes": ["With 4f held in the core, the band edges are those of the other electrons, and the real crystal may have a 4f level between them.", "The remaining notes are on the crystal's structure and ground state.", "Ho is calculated as trivalent, with its 4f electrons held in the core, so their moment and levels are left out. Its PAW file is pslibrary's, regenerated with an added f projector that was set by agreement with VASP.", "r²SCAN can choose the wrong magnetic order, or give one to a crystal that really has none."], "caution": "Some of these results are doubtful; see the notes after them.", "structure": {"cell": {"a": 12.1, "b": 5.634, "c": 7.106}, "sites": [["Ba", "4c", 0.0951, 0.25, 0.0695], ["Ho", "4c", 0.2121, 0.25, 0.6152], ["Ho", "4c", 0.4258, 0.25, 0.8973], ["Cu", "4c", 0.3392, 0.25, 0.2839], ["O", "4c", 0.3994, 0.25, 0.5827], ["O", "8d", 0.0676, 0.5062, 0.6638], ["O", "8d", 0.2277, 0.0041, 0.3561]], "relaxed_in": "r²SCAN", "starting_structure": "a measured one from the Crystallography Open Database"}, "values": {"gap_slope_with_pressure_meV_per_GPa": 1.1, "gap_slope_with_log_volume_eV": -0.15, "least_direct_gap_slope_with_log_volume_eV": -0.1, "log_moment_slope_with_log_volume": 0.05, "hydrostatic_bulk_modulus_GPa": 137}, "ground_state": {"method": "r²SCAN", "program": "our DFT code", "energy_above_hull_meV_per_atom": 0, "band_gap_eV": 1.59, "magnetic_order_without_4f_moments": "antiferromagnetic"}, "notes_on_the_results": {"notes": ["With 2% less and more volume (steps of 0.02 in ln V), and the shape and atoms relaxed, in the same magnetic order, the pressure changes by +2.88 and −2.59 GPa, which is a bulk modulus of 137 GPa. Each 1% of volume changes a by 0.27%, b by 0.26% and c by 0.46%.", "The r²SCAN gap changes by +1 meV when squeezed and by −5 meV when stretched, so dE/d ln V is −0.15 eV and dE/dP is 1.1 meV per GPa. The two sides differ, so that slope is rough.", "The least direct gap changes by +1 meV when squeezed and by −3 meV when stretched, so its dE/d ln V is −0.10 eV and its dE/dP is 0.7 meV per GPa. The two sides differ, so that slope is rough.", "The integral of the spin density's size, which is 0.12 μB per atom, changes by −0.09% when squeezed and by +0.10% when stretched, so d ln m/d ln V is 0.05.", "A slope of under 1 eV in the volume is within the method's error, so even its sign is unsure.", "The remaining notes are on the crystal's structure and ground state.", "Without a U, the gap in r²SCAN of a compound with moments on an open d shell can be several times too narrow."]}, "run_times": {"this_property": ["Our DFT code, r²SCAN relaxation in a fixed cell, 7 runs (72 atoms, 48 k-points, spin-polarised): from 1.9 min (2 steps) to 2.9 min (5 steps) on 16 vCPUs (AMD EPYC), summing to 17 min.", "Our DFT code, r²SCAN single point with band energies, 3 runs (72 atoms, 48 k-points, spin-polarised): from 92 s (bands at 24 k-points) to 2.1 min (bands at 29 k-points) on 16 vCPUs (AMD EPYC), summing to 5.5 min.", "Together these used 6.0 vCPU-hours."]}}